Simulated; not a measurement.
{"formula": "Hf2Co6B", "space_group": "P4/mmm", "property": "magnetic ground state among collinear orders", "method": {"name": "r²SCAN", "program": "dft", "known_error": "On metals of V to Ni other than oxides and halides in our tests, it told rightly whether a magnet has a net moment or is an antiferromagnet in 82 of 96, made strong magnets' net moments 14% too large on average, and gave moments to 13 of 22 that have no magnetic order. Its competing phases and elements may have used any of our builds. Put on one zero, their energies agreed within 0.13 meV per atom in nine of ten, but about one magnetic run in fifty ended in another state."}, "notes": ["The moments are spins alone, and a site's is that within a sphere whose radius is about 0.4 of its atom's shortest bond.", "A label such as Co1 counts that element's sites, in the structure's order.", "The values with spin–orbit coupling rest on a further run, with no atom moved and the spins started along c. All the others leave it out.", "Moments that are too large can reverse the polarisation's sign, as they do in iron.", "r²SCAN puts the magnetic metals Cr, Fe and Co too low in energy beside many of their compounds, so one that has been made can seem unstable, most of all where that element is among its competing phases.", "In our tests r²SCAN made most magnetic metals' net moments too large, a few by over half. A weak moment can be several times too large, and even a large one may not be real."], "caution": "Some of these results are doubtful; see the notes after them.", "values": {"magnetic_order": "ferromagnetic", "kind_of_order_is_decided_in_this_method": true, "net_moment_μB_per_formula_unit": 2.96, "magnetisation_T": 0.33, "site_moments_μB": {"Hf": -0.19, "Co1": 0.88, "Co2": 0.36, "Co3": 0.87, "B": -0.05}, "spin_polarisation_at_fermi_level_percent": -87, "with_spin_orbit": {"sizes_of_spin_moments_μB": {"Hf": 0.19, "Co": {"from": 0.36, "to": 0.88}}, "net_spin_moment_μB_per_formula_unit": 3.0}, "without_it_on_the_same_k_points": {"sizes_of_spin_moments_μB": {"Hf": 0.19, "Co": {"from": 0.36, "to": 0.88}}, "net_spin_moment_μB_per_formula_unit": 2.98}, "list_of_orders": [{"order": "parallel spins", "energy_meV_per_magnetic_atom": 0}, {"order": "spins opposed in none of the Co1–Co3 pairs at 2.56 Å and all of the Co3–Co3 pairs at 3.89 Å (1.0 μB on only 2/3 of the Co)", "energy_meV_per_magnetic_atom": 8.1}, {"order": "spins opposed in half of the Co1–Co3 pairs at 2.56 Å, none of the Co2–Co3 pairs at 2.72 Å and none of the Co3–Co3 pairs at 3.89 Å", "energy_meV_per_magnetic_atom": 46}]}, "structure": {"cell": {"a": 3.813, "c": 7.298}, "sites": [["Hf", "2g", 0, 0, 0.259], ["Co", "2e", 0, 0.5, 0.5], ["Co", "2f", 0, 0.5, 0], ["Co", "2h", 0.5, 0.5, 0.2667], ["B", "1c", 0.5, 0.5, 0]], "relaxed_in": "r²SCAN", "starting_structure": "a guess, made by putting other elements into another crystal's structure, and relaxing or resizing it with learned potentials"}, "ground_state": {"method": "r²SCAN", "program": "dft", "energy_above_hull_meV_per_atom": 117}, "notes_on_the_results": {"notes": ["By their coarse meshes of k-points, the list's energies can be several meV off.", "The polarisation is averaged over about 0.1 eV, and is negative since it favours the minority spin.", "Another structure of this formula, one from OQMD in space group Fm-3m, lies 63 meV per atom below the crystal.", "This is the lowest state found from 19 collinear starts. The list's distances and energies, per magnetic atom, are from rougher runs with fewer k-points, on the structure relaxed from parallel spins. With the two compared states relaxed and with the full k-points, the best other state lies 8.1 meV per magnetic atom higher. The list leaves out further states, from +62 up. The atoms that count as magnetic here are 2/3 of the Co."]}}